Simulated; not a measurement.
{"formula": "Ca2MgSbN", "space_group": "P4/mmm", "property": "Seebeck coefficient against doping and temperature", "of": {"carriers": "electrons"}, "method": {"name": "Boltzmann equation at a constant relaxation time, on HSE06's bands with spin–orbit coupling, as our own script fitted them to its levels and r²SCAN's", "program": "The DFT code and BoltzTraP2 26.3.1", "known_error": "In our tests on five undoped semimetals at 300 K, it had the wrong sign in two, and missed the measured coefficients by 8 to 79 μV/K, while it gave another, Fe₂VAl, a false gap of about 1 eV. In later tests with the DFT code on ScAs and WSi₂, whose bands overlap by over 1 eV, it had the right signs, and missed their small coefficients by up to 7 μV/K. In our tests on 16 doped crystals with gaps under 1 eV in r²SCAN, it missed 66 measured coefficients by 20 μV/K in the median, and nine in ten by under 70."}, "notes": ["BoltzTraP2 interpolated the bands from 180 k-points that symmetry leaves distinct, and misses further points near the edges by about 1 meV.", "Each mass is that of one parabolic band with as many electrons and the same conductivity or Seebeck coefficient. Those are of the electrons alone, and count the undoped crystal's own among them.", "The values without an axis are for grains of all orientations side by side.", "While one sign of carrier conducts, the coefficient depends on how the relaxation time changes with energy, and not on its length. The second set of values has scattering in proportion to the density of states, which in doped crystals missed measurements by more, nearly always falling short, and sometimes had the wrong sign.", "Doping only moves the Fermi level in the static crystal's bands, which is crude at 10²¹ per cm³. Phonon drag and polarons are left out, and whether the crystal can be so doped or so heated isn't calculated."], "caution": "Some of these results are doubtful; see the notes after them.", "structure": {"cell": {"a": 4.897, "c": 4.31}, "sites": [["Ca", "2e", 0, 0.5, 0.5], ["Mg", "1a", 0, 0, 0], ["Sb", "1c", 0.5, 0.5, 0], ["N", "1b", 0, 0, 0.5]], "relaxed_in": "r²SCAN", "starting_structure": "a calculated one from the Alexandria database"}, "values": {"net_doping_per_cm3": [1e+18, 1e+19, 1e+20, 1e+21], "seebeck_coefficient_microvolt_per_K": {"300 K": [-27, -132, -28, null], "600 K": [11, -76, -59, null], "900 K": [14, -31, -89, null]}, "seebeck_coefficient_with_scattering_by_density_of_states_microvolt_per_K": {"300 K": [-76, -104, -4, null], "600 K": [-51, -90, -14, null], "900 K": [-43, -61, -30, null]}, "seebeck_coefficient_by_axis_microvolt_per_K": {"a": {"300 K": [-134, -138, -25, null], "600 K": [-103, -135, -53, null], "900 K": [-95, -115, -83, null]}, "c": {"300 K": [149, -111, -38, null], "600 K": [153, 51, -76, null], "900 K": [138, 96, -104, null]}}, "conductivity_over_relaxation_time_1e18_per_ohm_m_s": {"300 K": [0.55, 1.5, 11, null], "600 K": [2.0, 2.3, 11, null], "900 K": [3.7, 3.8, 10, null]}, "conductivity_over_relaxation_time_by_axis_1e18_per_ohm_m_s": {"a": {"300 K": [0.51, 1.8, 12, null], "600 K": [1.7, 2.3, 12, null], "900 K": [3.0, 3.4, 11, null]}, "c": {"300 K": [0.62, 0.92, 9.0, null], "600 K": [2.6, 2.2, 8.9, null], "900 K": [5.2, 4.6, 9.0, null]}}, "undoped_seebeck_coefficient_microvolt_per_K": {"300 K": 36, "600 K": 23, "900 K": 19}, "undoped_seebeck_coefficient_with_scattering_by_density_of_states_microvolt_per_K": {"300 K": -45, "600 K": -44, "900 K": -41}, "undoped_seebeck_coefficient_by_axis_microvolt_per_K": {"a": {"300 K": -91, "600 K": -95, "900 K": -92}, "c": {"300 K": 194, "600 K": 161, "900 K": 142}}, "undoped_conductivity_over_relaxation_time_1e18_per_ohm_m_s": {"300 K": 0.54, "600 K": 2.0, "900 K": 3.7}, "undoped_conductivity_over_relaxation_time_by_axis_1e18_per_ohm_m_s": {"a": {"300 K": 0.45, "600 K": 1.6, "900 K": 2.9}, "c": {"300 K": 0.72, "600 K": 2.7, "900 K": 5.3}}, "undoped_carriers_of_each_sign_per_cm3": {"300 K": 1.6e+18, "600 K": 7e+18, "900 K": 1.5e+19}, "fermi_level_above_the_conduction_band_bottom_eV": {"300 K": [0.0, 0.06, 0.3, null], "600 K": [0.0, 0.04, 0.29, null], "900 K": [0.01, 0.04, 0.27, null]}, "conductivity_mass_in_electron_masses": {"300 K": [0.18, 0.2, 0.25, null], "600 K": [0.2, 0.21, 0.26, null], "900 K": [0.22, 0.23, 0.27, null]}, "seebeck_mass_in_electron_masses": {"300 K": [0.25, 0.27, 0.2, null], "600 K": [0.24, 0.24, 0.22, null], "900 K": [0.23, 0.23, 0.24, null]}, "highest_power_factor_over_relaxation_time_1e10_W_per_m_K2_s": {"300 K": 2.7, "600 K": 5.0, "900 K": 12}, "doping_at_that_power_factor_per_cm3": {"300 K": 1e+19, "600 K": 3e+20, "900 K": 3e+20}, "seebeck_coefficient_at_that_power_factor_microvolt_per_K": {"300 K": -116, "600 K": -48, "900 K": -71}, "with_a_coefficient_of_at_least_100_microvolt_per_K": {"highest_power_factor_over_relaxation_time_1e10_W_per_m_K2_s": {"600 K": 4.6, "900 K": 7.1}, "doping_at_that_power_factor_per_cm3": {"600 K": 3e+19, "900 K": 6e+19}, "seebeck_coefficient_at_that_power_factor_microvolt_per_K": {"600 K": -100, "900 K": -100}}, "gap_of_these_bands_eV": 0.05}, "ground_state": {"method": "r²SCAN", "program": "dft", "energy_above_hull_meV_per_atom": 34, "magnetic_order": "none"}, "notes_on_the_results": {"notes": ["The bands are r²SCAN's, corrected by a fit to HSE06's own levels at 49 k-points. Near the edges the fit misses a point that is left out of it by about 6 meV, on average.", "The bands have a gap of 0.05 eV, against a gap of 0.03 eV in r²SCAN with spin–orbit coupling. A narrow gap or an overlap can change much with the method, and these results with it.", "Within 0.3 eV of their bottom, the conduction bands have minima at a point near k = (0, 0, 0.05) (2 valleys). Here k is in the reciprocal axes of the conventional cell. Valleys with a barrier of under 15 meV between them count as one.", "If the real crystal has a gap, even HSE06 may leave it too narrow or closed, since the structure was relaxed without one, which can move the bonds that set it.", "The undoped crystal's own electrons and holes change the coefficient by 10 μV/K or more up to 10¹⁹ per cm³ at 300 K, up to 10¹⁹ at 600 K and up to 10¹⁹ at 900 K, and the second set's often at heavier doping and lower temperature too. Those values, of which some even have their sign reversed, hang on the gap, and on giving electrons and holes the same relaxation time.", "The undoped values hang on the gap, and the coefficient above all on the assumption that electrons and holes have the same relaxation time. At 300, 600 and 900 K the two sets disagree even in its sign, so the bands alone don't settle it.", "A null Seebeck coefficient at one doping is where the Fermi level would lie over 0.5 eV beyond the gap, which wasn't calculated.", "The highest power factor is sought among the dopings of 10¹⁷ to 10²¹ per cm³ that give the coefficient the carriers' own sign, and leave the Fermi level within 0.5 eV of the gap. At 600 and 900 K it is still rising at one of those limits. At 600 and 900 K its coefficient is under 100 μV/K in size, so the carriers' own conduction of heat would leave a poor thermoelectric.", "The remaining notes are on the crystal's structure and ground state.", "The ground state's bands, in r²SCAN, touch or overlap only slightly, and that functional can close a real gap."]}, "run_times": {"this_property": ["r²SCAN+SOC single point with band energies, 4 runs (5 atoms, 180 k-points): from 12 s (bands at 9 k-points) to 18 s (bands at 41 k-points) on 4 vCPUs, summing to 62 s.", "r²SCAN+SOC single point with band energies, 2 runs (5 atoms, 180 k-points): 7 s (bands at 69 k-points) and 9 s (bands at 81 k-points) on 16 vCPUs.", "Gaussian-process model of a hybrid's correction to the bands, 3 runs: 1 s each on 4 vCPUs (AMD EPYC), summing to 3 s.", "HSE06+SOC single point with band energies, 2 runs (5 atoms, 5×5×5 k-mesh, light settings): 40 s (bands at 13 k-points) and 41 s (bands at 18 k-points) on 16 vCPUs (AMD EPYC).", "BoltzTraP2, band interpolation and Boltzmann transport (5 atoms, 4 bands, 180 irreducible k-points): 9 s on 4 vCPUs (AMD EPYC).", "BoltzTraP2, band interpolation and search for valleys (5 atoms, 4 bands, 180 irreducible k-points): 8 s on 4 vCPUs (AMD EPYC).", "Together these used 31 vCPU-minutes."]}}